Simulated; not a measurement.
{"formula": "Hf3CoN", "space_group": "Cmcm", "property": "magnetic moments under pressure", "method": {"name": "r²SCAN, from cells of slightly less and more volume with the shape and atoms relaxed, at 0 K", "program": "dft", "known_error": "In our tests of r²SCAN on three strongly magnetic metals, the net moment's fall with pressure was within 12% of the measured one in two of them, but three times too small in YFe₂, and in 29 crystals whose d ln m/d ln V was 1 or more, another meta-GGA found no magnetic order in half, and typically differed by a factor of two in the rest."}, "notes": ["The values leave out spin–orbit coupling.", "The remaining notes are on the crystal's structure and ground state.", "r²SCAN can give a metal moments that are too large, or that the real one lacks, and can choose the wrong order."], "values": {"log_moment_slope_with_log_volume": 2.83, "hydrostatic_bulk_modulus_GPa": 179}, "structure": {"cell": {"a": 3.237, "b": 11.065, "c": 8.641}, "sites": [["Hf", "4c", 0, 0.0636, 0.25], ["Hf", "8f", 0, 0.3665, 0.0637], ["Co", "4c", 0, 0.7473, 0.25], ["N", "4a", 0, 0, 0]], "relaxed_in": "r²SCAN", "starting_structure": "a calculated one, made by putting other elements into a structure from the Materials Project or the Crystallography Open Database and relaxing it with the learned potential PET-OMat"}, "ground_state": {"method": "r²SCAN", "program": "dft", "energy_above_hull_meV_per_atom": 0, "magnetic_order": "ferromagnetic"}, "notes_on_the_results": {"notes": ["With 2% less and more volume (steps of 0.02 in ln V), and the shape and atoms relaxed, in the same magnetic order, the pressure changes by +3.74 and −3.43 GPa, which is a bulk modulus of 179 GPa. Each 1% of volume changes a by 0.31%, b by 0.36% and c by 0.33%.", "The integral of the spin density's size, which is 0.30 μB per atom, changes by −5.62% when squeezed and by +5.71% when stretched, so d ln m/d ln V is 2.83. The net moment changes by −0.016 and +0.015 μB per formula unit."]}, "run_times": {"this_property": ["r²SCAN relaxation in a fixed cell, 6 runs (10 atoms, 600 k-points, spin-polarised): from 26 s (2 steps) to 2.2 min (4 steps) on 16 vCPUs, summing to 7.0 min."]}}